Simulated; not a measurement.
{"fragment": "CH3C(O)2CHCO", "formula": "C4H4O3", "face": "Rh(100)", "about": "Part of a network of reactions for the thermal atomic layer deposition of Rh on itself. The slab was cut from the crystal at rev-vdW-DF2's lattice (a = 3.811 Å), and is 7.6 Å thick, with its lowest 60% of atoms held. In rev-vdW-DF2 its surface energy is 14% above that of the lowest face that was tried, (111). In rev-vdW-DF2's tests of this slab with Cl, CO and an adatom, a finer k-mesh than the energies' moved an energy of adsorption by up to 0.01 eV (0.6%), a wider cell (where the site was the same) by 0.007 eV (0.4%), and more held layers by 0.02 eV (1.1%), where the percentages are of those energies' mean size.", "method": "Plane-wave PAW DFT. rev-vdW-DF2 made the structures and vibrations, from starts that learned potentials proposed, and r²SCAN+rVV10, optB88-vdW and RPBE are single points on those structures. optB88-vdW is close kin to rev-vdW-DF2, so their agreement shows little, and RPBE has no dispersion, so it binds large fragments too weakly. A star marks what is adsorbed. Each fragment is alone in its cell on a clean face, where a film that grows is crowded and rough. Energies are electronic, with no zero-point energy unless they say so. The slab is Rh80, with its lowest 48 atoms held, in a cell of 1.16 nm² by 25 Å, with a dipole correction. Its k-mesh is 2×2 shifted for structures and 3×3 for energies, which are extrapolated from a Gaussian smearing of 0.2 eV. Each energy had a search for lower electronic states. rev-vdW-DF2's also tested for a magnet, and the other methods have spin only where it found one. Free molecules and solids were relaxed in rev-vdW-DF2 too, in cells and meshes of their own, and each method has one cutoff for them and the slab. Atoms count as bonded within 1.22 times the sum of their covalent radii plus 0.1 Å, and hollows of different stacking aren't told apart. Wavenumbers are with the slab held still, so by the reduced mass the stretch of a bond to one of its atoms is too low, by up to about half where that atom is much the lighter.", "search": "The learned potential PET-MAD relaxed 112 starts, which were made by docking it at random sites. It then tried 96 changes to the lowest. Another learned potential relaxed 144 more starts. DFT relaxed 2 of the proposed structures.", "known_errors": ["Against 9 binding energies of H, O and small molecules on Ru, Rh and Ir, derived from measurements, the mean absolute error was 0.33 eV (29% of the mean size) in rev-vdW-DF2, 0.49 (43%) in r²SCAN+rVV10, 0.33 (29%) in optB88-vdW and 0.29 (25%) in RPBE. In rev-vdW-DF2, all of them were too strong. RPBE's error is mostly that of NH₃ and two alkanes, which it binds too weakly or not at all. In rev-vdW-DF2, 7 differences between them of over 0.2 eV (0.61 on average) were 25% off, and 100% had the right sign. So rev-vdW-DF2 missed our pass mark (0.2 eV and 25%, with differences under 50% off and 85% right in sign). Trends between faces are barely tested. No measured case had a halogen, a precursor or a large ligand, or was on Mo or a compound.", "A random 75 early fragments were searched again, about three times as hard and from another seed. In rev-vdW-DF2 that found a state over 0.1 eV lower (3% of a mean formation energy) in 6 of them, by at most 0.8 eV. The larger ones among them had had about 50 to 65 starts on PET-MAD, where later ones have 112."], "first_starts_that_became_something_else_on_PET-MAD": {"CH3C(O)CHCO* + O*": 32, "CH3C(O)O* + CHCO*": 3, "CH3C(O)2CCO* + H*": 2, "[CH3][C]12[O][C]([O])[CH]1[O]2*": 2, "others": 3}, "formation_energy_eV": {"reaction": "4 CH4(g) + 3 H2O(g) → CH3C(O)2CHCO* + 9 H2(g)", "rev-vdW-DF2": 4.09, "r²SCAN+rVV10": 4.32, "optB88-vdW": 3.97, "RPBE": 6.6, "range": "2.63 eV, 55% of their mean size (0.35 eV without RPBE)", "signs": "agree"}, "in_rev-vdW-DF2": {"bonded": "O to 2 Rh (×2); O to 1 Rh; C to 1 Rh; C to 2 Rh", "bonds_to_the_slab_Å": {"O6–Rh(s)": [2.03, 2.08], "O7–Rh(s)": [1.98], "C8–Rh(s)": [2.14], "C10–Rh(s)": [2.0, 2.15], "O11–Rh(s)": [2.15, 2.17]}, "own_bonds_Å": {"C1–C5": 1.53, "C5–O6": 1.49, "C5–O7": 1.38, "C5–C8": 1.53, "C8–C10": 1.43, "C10–O11": 1.33}, "bader_charge_e": -1.34, "bader_charges_e": {"C1": 0.03, "C5": 0.94, "O6": -0.87, "O7": -0.95, "C8": -0.07, "C10": 0.45, "O11": -0.99}, "work_function_eV": {"clean": 5.37, "with_it": 5.07}, "d_band_centre_of_the_bonded_atoms_when_clean_eV": -1.69, "largest_move_of_a_slab_atom_Å": 0.21, "wavenumbers_cm-1": "123 162 187 225 227 271 307 330 360 417 450 491 516 568 571 623 654 822 877 914 1020 1058 1085 1126 1184 1336 1342 1421 1426 2957 3029 3035 3041", "poses_and_their_eV_above_it_on_the_structures_mesh": [["O to 2 Rh (×2); O to 1 Rh; C to 1 Rh; C to 2 Rh", 0.0], ["O to 2 Rh (×3); C to 1 Rh; C to 2 Rh", 0.0]], "structure_Å": "C1 0.00 0.00 3.83; H2 -0.55 0.95 3.93; H3 0.90 0.03 4.47; H4 -0.65 -0.83 4.15; C5 0.41 -0.19 2.37; O6 -0.86 -0.19 1.59; O7 1.20 0.87 1.99; C8 1.07 -1.54 2.12; H9 1.83 -1.86 2.85; C10 0.30 -2.52 1.42; O11 0.36 -3.84 1.59; Rh(s) -1.05 -1.72 0.19; Rh(s) -1.05 1.11 0.05; Rh(s) 1.71 1.04 0.09; Rh(s) 1.76 -1.66 0.10; Rh(s) 1.75 -4.38 0.04; Rh(s) -1.07 -4.40 0.05"}, "run_times": ["a search for a fragment's poses with the learned potential PET-MAD (91 atoms): 1,147 s on 16 vCPUs (Intel Xeon).", "relaxations with a learned potential, and not DFT (91 atoms): 33 s on one shared H100.", "rev-vdW-DF2 relaxation of a slab, 3 runs (80 to 91 atoms): 67 to 114 s each on 16 vCPUs (AMD EPYC, Intel Xeon).", "rev-vdW-DF2 single point on a slab, with a search for lower electronic states, 4 runs (80 to 91 atoms): 36 to 1,150 s each on 16 vCPUs (AMD EPYC, Intel Xeon).", "r²SCAN+rVV10 single point on a slab, with a search for lower electronic states, 2 runs (80 to 91 atoms): 157 to 233 s each on 16 vCPUs (AMD EPYC).", "optB88-vdW single point on a slab, with a search for lower electronic states, 2 runs (80 to 91 atoms): 87 to 129 s each on 16 vCPUs (AMD EPYC, Intel Xeon).", "RPBE single point on a slab, with a search for lower electronic states, 2 runs (80 to 91 atoms): 131 to 153 s each on 16 vCPUs (Intel Xeon).", "rev-vdW-DF2 force constants of an adsorbate by finite differences in the DFT code, 2 runs (91 atoms): 1,598 to 2,211 s each on 16 vCPUs (Intel Xeon)."]}